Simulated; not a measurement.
{"formula": "Li4SmTb3Se8", "space_group": "R-3m", "property": "refractive index and optical absorption", "method": {"name": "r²SCAN by independent particles, moved to HSE06's gap, without excitons, local fields, phonons or spin–orbit coupling", "program": "our DFT code", "known_error": "We have no test with 4f electrons held in the core, and in our tests on 54 other crystals with direct gaps over 1.2 eV, it missed the refractive index measured below the gap by 3% on average."}, "notes": ["The 4f electrons of Sm and Tb are held in the core, so every transition from or to them is missing, and the real crystal can absorb light below these onsets.", "The onsets share the error of HSE06's gap. In our tests on six semiconductors with 4f electrons in the core, HSE06's gap was narrower than the measured one, mostly an edge of absorption, by 0.35 eV on average and by up to 0.6.", "The remaining notes are on the crystal's structure and ground state.", "Sm and Tb are calculated as trivalent, with their 4f electrons held in the core, so those moments and levels are left out. Their PAW files are pslibrary's, regenerated with an added f projector that was set by agreement with VASP.", "Sm's empty 4f level may really lie below the conduction band, and narrow the gap.", "The gap in r²SCAN is typically 20 to 30% too narrow, by our tests."], "values": {"refractive_index_at_long_wavelengths": 2.49, "electronic_permittivity": 6.19, "refractive_index_at_589_nm": 2.68, "refractive_index_at_589_nm_by_polarisation": {"across c": 2.73, "along c": 2.57}, "birefringence_at_long_wavelengths": 0.111, "birefringence_at_589_nm": 0.153, "abbe_number": null, "onset_of_direct_absorption_at_1_per_μm_eV": 3.33, "onset_above_band_gap_eV": 1.06, "onset_of_direct_absorption_at_10_per_μm_eV": 3.39, "direct_absorption_at_589_nm_per_μm": 0, "efficiency_of_an_ideal_solar_cell_0.5_μm_thick_by_direct_absorption_percent": 1.7}, "structure": {"cell": {"a": 8.183, "c": 19.5}, "sites": [["Li", "3a", 0, 0, 0], ["Li", "9e", 0.5, 0, 0], ["Sm", "3b", 0, 0, 0.5], ["Tb", "9d", 0.5, 0, 0.5], ["Se", "6c", 0, 0, 0.2505], ["Se", "18h", 0.1648, 0.8352, 0.0822]], "relaxed_in": "r²SCAN", "starting_structure": "a calculated one from the Alexandria database"}, "ground_state": {"method": "r²SCAN", "program": "our DFT code", "energy_above_hull_meV_per_atom": 1, "magnetic_order_without_4f_moments": "none"}, "notes_on_the_results": {"notes": ["Every transition is moved up by 0.39 eV, which makes the least direct gap 2.26 eV, as in HSE06. That is also its band gap. The calculated cell is nearly 4 copies of a smaller one, whose bands it folds together, so the least direct gap here may be an indirect gap of that smaller cell.", "The transition across r²SCAN's least direct gap, at Γ in this cell's folded zone, is forbidden or nearly so: its Kane energy 2|p|²/m is under 0.01 eV. The first transition at that point whose mean Kane energy is 1 eV or more lies 1.10 eV higher.", "Direct absorption that is under 1 per μm, but can still matter in a thick piece, begins at the least direct gap of 2.26 eV.", "The polarisations' onsets lie close together: their spread, from where one reaches 1 per μm to where all do, is 0.02 eV.", "Up to 9 eV, the mean ε₂, smoothed by 0.1 eV, has peaks of 12 at 3.9 eV and 11 at 6.2 eV.", "The mean index rises by 0.1722 from 656 to 486 nm, for an Abbe number of 9.7, which doesn't count, since the crystal absorbs at or near those wavelengths.", "Sunlight (AM1.5G) offers 9.5 mA/cm² above the band gap of 2.26 eV, of which a film 500 nm thick on a mirror, with no reflection at its front, absorbs 1.0. With only the radiative loss of a perfect absorber with that gap, a film's efficiency would be 1.7%."]}, "run_times": {"this_property": ["Our DFT code, HSE06 single point with band energies (16 atoms, 3×3×3 k-mesh, bands at 2 k-points): 87 s on 16 vCPUs (Intel Xeon).", "Our DFT code, r²SCAN single point with independent-particle optics (16 atoms, 4×4×4 k-mesh, 182 bands, k·p interpolation between the k-points): 2.1 min on 4 vCPUs (Intel Xeon).", "Our DFT code, r²SCAN single point with independent-particle optics (16 atoms, 4×4×4 k-mesh, 1 k-point for the optics, 48 empty bands): 40 s on 4 vCPUs (Intel Xeon).", "Together these used 34 vCPU-minutes."]}}